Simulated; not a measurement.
{"formula": "C16H16N2", "space_group": "Cc", "property": "Bader charges", "method": {"name": "r²SCAN+rVV10, with Bader's analysis of the density", "program": "our DFT code", "known_error": "In our tests on over 100 crystals, our DFT code's and VASP's mean charges of an element differed by 0.01 e in the median, and by about 0.3 e at most, in perchlorates, where our DFT code's match a calculation with all the electrons."}, "notes": ["Sites are numbered by element in the order of the structure's list, and are given only where an element's atoms differ by 0.05 e or more.", "A Bader charge is not an oxidation state: in a salt it's usually smaller, and in an alloy it also counts how the atoms share the space.", "Our own script averages the atoms' charges, and gives any maximum of the density on a bond between two like atoms of a non-metal or metalloid to those atoms.", "The remaining notes are on the crystal's structure and ground state.", "In a crystal of molecules, the gap in r²SCAN+rVV10 was typically 35 to 45% narrower than by G₀W₀ in our tests."], "structure": {"cell": {"a": 17.623, "b": 7.568, "c": 12.049, "beta": 131.52}, "sites": [["C", "4a", 0, -0.0079, 0], ["C", "4a", 0.0026, 0.2276, 0.138], ["C", "4a", 0.0542, 0.1159, 0.6249], ["C", "4a", 0.0578, 0.1199, 0.2629], ["C", "4a", 0.0838, 0.0511, 0.7566], ["C", "4a", 0.1133, 0.4755, 0.892], ["C", "4a", 0.1492, 0.4121, 0.029], ["C", "4a", 0.1805, 0.4813, 0.8667], ["C", "4a", 0.2483, 0.3546, 0.1357], ["C", "4a", 0.2795, 0.4224, 0.9748], ["C", "4a", 0.2801, 0.1326, 0.6942], ["C", "4a", 0.3148, 0.3588, 0.1103], ["C", "4a", 0.3537, 0.0948, 0.5637], ["C", "4a", 0.3641, 0.0951, 0.698], ["C", "4a", 0.4656, 0.0904, 0.6355], ["C", "4a", 0.4753, 0.3368, 0.5074], ["H", "4a", 0.0744, 0.249, 0.6195], ["H", "4a", 0.0808, 0.17, 0.3657], ["H", "4a", 0.0971, 0.4044, 0.0475], ["H", "4a", 0.1267, 0.1342, 0.8546], ["H", "4a", 0.1552, 0.469, 0.2627], ["H", "4a", 0.2179, 0.0387, 0.6214], ["H", "4a", 0.2492, 0.2649, 0.6497], ["H", "4a", 0.2732, 0.3048, 0.2398], ["H", "4a", 0.3053, 0.1235, 0.8046], ["H", "4a", 0.3302, 0.4275, 0.9531], ["H", "4a", 0.3124, -0.0244, 0.4984], ["H", "4a", 0.3127, 0.2093, 0.4922], ["H", "4a", 0.3924, 0.3133, 0.1932], ["H", "4a", 0.4348, 0.2505, 0.4115], ["H", "4a", 0.4773, -0.0022, 0.5783], ["H", "4a", 0.4763, 0.4426, 0.8967], ["N", "4a", 0.0135, 0.4765, 0.2834], ["N", "4a", 0.4533, 0.0512, 0.8174]], "relaxed_in": "r²SCAN+rVV10", "starting_structure": "a measured one from the Crystallography Open Database"}, "values": {"mean_charges_e": {"C": 0.06, "H": 0.05, "N": -0.86}, "charges_of_unlike_sites_e": {"C1": -0.05, "C2": -0.05, "C3": -0.05, "C4": -0.05, "C5": -0.04, "C6": 0.42, "C7": -0.03, "C8": -0.04, "C9": -0.05, "C10": -0.05, "C11": -0.01, "C12": -0.05, "C13": -0.02, "C14": 0.66, "C15": 0.36, "C16": -0.06, "N1": -0.88, "N2": -0.83}, "mean_basin_volumes_Å3": {"C": 10.6, "H": 6.6, "N": 12.5}}, "ground_state": {"method": "r²SCAN+rVV10", "program": "our DFT code", "energy_above_hull_meV_per_atom": 178, "magnetic_order": "none"}, "notes_on_the_results": {"notes": ["The remaining notes are on the crystal's structure and ground state.", "Its volume ends 8% smaller than in the measured structure from which it began. The calculation leaves out thermal and zero-point expansion."]}, "run_times": {"this_property": ["Our DFT code, r²SCAN+rVV10 single point with Bader charges (68 atoms, 60 k-points): 36 s on 16 vCPUs (AMD EPYC)."]}}